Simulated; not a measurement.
{"molecule": "WO2(NMe2)2", "what": "The cross section and rate for the ionisation of bis(dimethylamido)dioxotungsten by electrons, with its polarisability, in the gas", "formula": "C4H12N2O2W", "ligands": {"NMe2": "dimethylamido"}, "about": "Each species is calculated as one molecule in vacuum, in its lowest form found. Molecules are chosen to fill series, and some have never been made.", "series": ["The ions of MO2(NMe2)2, in the gas", "The ions of WO2X2, in the gas", "The ions of WOₙ(NMe2)2, in the gas", "The ions of WO2(NMe2)ₙ, in the gas"], "method": {"structure": "The lowest form found of the neutral, a singlet, from starts that the learned potential OrbMol-v2 proposed. It was relaxed in ωB97X-D3(BJ), in PySCF.", "cross_section": "The binary-encounter-Bethe (BEB) model of Kim and Rudd (Phys. Rev. A 50, 3954), a formula with no fitted constant, on the binding and kinetic energies of Hartree–Fock orbitals from PySCF 2.15.1. Those are in def2-TZVP. The level with the largest share (100%) of the orbital that ωB97X-D3(BJ)'s ion lacks is moved to ωB97M-V's vertical ionisation energy, as is any that lies above that, and the others keep Hartree–Fock's energies, which are often too deep. The rates depend strongly on those levels, so they're rougher than the peak. It's the total over all the ions that a collision gives, but leaves out excitation followed by autoionisation. Orbitals of like energies are listed together. Atoms beyond Ne have that basis uncontracted, and SBKJC core potentials, after Huo and Kim (Chem. Phys. Lett. 319, 576). Ionisation from those cores is left out.", "on_G₀W₀'s_levels": "The same sum, on ωB97X-D3(BJ)'s orbitals in that basis, with their binding energies from PySCF's G₀W₀ (density-fitted, by analytic continuation), and with no level moved. Each estimates a band of the photoelectron spectrum, without spin–orbit coupling, though beyond about 20 eV a real band often breaks up into satellites. Levels that DFT puts deeper than 40 eV only keep DFT's energies, and are marked so. A level's make-up is Löwdin's, in the free atoms' orbitals.", "dipole_and_polarisability": "ωB97M-V without its VV10 term, in PySCF, with all electrons in x2c-TZVPPall and diffuse functions. The polarisability is the electronic part alone, from the dipole in small static fields."}, "checks_against_measurements": ["On 1 measured peak cross section of a transition metal's compound, BEB on Hartree–Fock's levels is off by 0.30 Å² (2.0%), but that is too few to judge. BEB on G₀W₀'s levels is off by 9.7%.", "The rates, and the cross sections away from the peak, aren't checked.", "On 23 measured first photoelectron bands of transition metals' compounds (mostly closed shells), G₀W₀ is off by a mean of 0.25 eV (2.6%) and at most 0.7 eV, which passes the limit of 5% that was set beforehand. Their deeper levels aren't checked.", "On 16 measured polarisabilities (of hydrides, halides, three metallocenes and OsO4), ωB97M-V is off by a mean of 0.31 Å³ (3.6%), which passes the limit of 6% that was set beforehand, as do its trends. It had no case like this one, so this counts as unchecked."], "doubts": ["Some of these results are doubtful; see the notes after them."], "vertical_ionisation_energy_eV": {"ωB97M-V": 8.44, "PBE0-D3(BJ)": 8.15, "r²SCAN-D4": 7.95, "B2GP-PLYP-D3(BJ)": 8.37}, "Hartree–Fock_orbitals_[binding_eV,kinetic_eV,electrons]": [[9.7, 44.6, 2, "moved to the ionisation energy"], [11.1, 42.1, 2], [12.3, 51.2, 2], [12.3, 61.6, 2], [13.8, 49.2, 6], [14.5, 41.2, 2], [14.6, 33.5, 4], [15.0, 60.5, 2], [15.3, 27.8, 4], [15.9, 53.4, 2], [17.2, 35.1, 4], [17.5, 26.8, 4], [18.0, 31.4, 4], [23.3, 40.2, 4], [26.5, 37.1, 4], [32.8, 82.3, 2], [32.9, 48.2, 2], [32.9, 53.2, 2], [33.7, 73.8, 2], [56.6, 49.6, 6], [96.8, 36.8, 2], [306.7, 436.0, 8], [423.9, 601.9, 4], [559.2, 794.6, 4]], "BEB_cross_section_Å²": {"10 eV": 0.251, "12 eV": 0.648, "15 eV": 1.84, "20 eV": 5.9, "30 eV": 12.7, "50 eV": 18.9, "70 eV": 20.7, "100 eV": 20.7, "200 eV": 17.1, "500 eV": 10.3, "1000 eV": 6.34}, "its_peak": {"eV": 84, "Å²": 20.9}, "BEB_rate_coefficient_for_Maxwellian_electrons_m³_per_s": {"kT = 2 eV": {"value": 4.1e-16, "with_the_methods'_highest_and_lowest_ionisation_energies": [4.1e-16, 5.2e-16]}, "kT = 3 eV": {"value": 3.2e-15, "with_the_methods'_highest_and_lowest_ionisation_energies": [3.2e-15, 3.6e-15]}, "kT = 5 eV": {"value": 2.2e-14, "with_the_methods'_highest_and_lowest_ionisation_energies": [2.2e-14, 2.3e-14]}, "kT = 10 eV": {"value": 1.3e-13, "with_the_methods'_highest_and_lowest_ionisation_energies": [1.3e-13, 1.3e-13]}}, "on_G₀W₀'s_levels": {"G₀W₀_levels_[binding_eV,kinetic_eV,electrons,make-up]": [[8.7, 46.5, 2, "72% N 2p"], [9.8, 45.1, 2, "48% N 2p, 23% O 2p"], [10.5, 64.5, 2, "97% O 2p"], [11.0, 53.4, 2, "61% O 2p"], [12.0, 56.8, 2, "64% O 2p"], [12.3, 52.9, 2, "62% O 2p, 28% W 5d"], [12.5, 42.9, 2, "27% N 2p, 23% C 2p"], [12.8, 59.0, 2, "59% O 2p"], [13.1, 42.5, 2, "24% C 2p, 22% W 5d"], [13.6, 35.1, 4, "51% C 2p, 31% H 1s"], [13.6, 50.9, 2, "50% O 2p, 29% W 5d"], [14.4, 28.2, 4, "59% C 2p, 38% H 1s"], [15.8, 35.9, 4, "43% C 2p, 28% N 2p"], [16.0, 27.0, 4, "50% C 2p, 24% H 1s"], [16.4, 31.6, 4, "42% C 2p, 26% N 2p"], [20.6, 41.4, 4, "30% H 1s, 24% C 2s"], [23.4, 38.3, 4, "48% C 2s, 30% H 1s"], [27.0, 83.9, 2, "83% O 2s"], [27.5, 73.3, 2, "59% O 2s"], [27.8, 48.8, 2, "44% N 2s, 26% C 2s"], [28.0, 55.6, 2, "33% N 2s, 21% O 2s"], [50.5, 49.6, 6, "95% W 5p", "DFT's"], [86.0, 37.2, 2, "96% W 5s", "DFT's"], [280.6, 435.5, 8, "99% C 1s", "DFT's"], [392.6, 601.4, 4, "100% N 1s", "DFT's"], [522.6, 793.9, 4, "100% O 1s", "DFT's"]], "BEB_cross_section_Å²": {"10 eV": 0.217, "12 eV": 0.933, "15 eV": 3.13, "20 eV": 8.34, "30 eV": 16.1, "50 eV": 22.8, "70 eV": 24.5, "100 eV": 24.2, "200 eV": 19.7, "500 eV": 11.8, "1000 eV": 7.19}, "its_peak": {"eV": 79, "Å²": 24.6}, "BEB_rate_coefficient_for_Maxwellian_electrons_m³_per_s": {"kT = 2 eV": 5.7e-16, "kT = 3 eV": 4.6e-15, "kT = 5 eV": 3e-14, "kT = 10 eV": 1.6e-13}, "agreement": "Its first level, at 8.65 eV, is 3% above ωB97M-V's vertical ionisation energy. Its peak is 18% above that on Hartree–Fock's levels, and its rate at kT = 3 eV is 44% above theirs."}, "in_ωB97M-V": {"dipole_moment_D": 4.98, "mean_polarisability_Å³": 17.3}, "atoms_in_ωB97X-D3(BJ)_Å": "W 0.000 0.000 0.000; O 0.787 -0.668 1.370; O 0.845 1.274 -0.777; C -2.452 0.147 1.711; N -1.717 0.693 0.580; C -2.406 1.778 -0.102; H -1.858 -0.626 2.219; H -3.407 -0.303 1.384; H -2.679 0.941 2.445; H -3.359 1.429 -0.541; H -2.633 2.596 0.605; H -1.780 2.186 -0.907; C -0.390 -2.821 -0.924; N -0.249 -1.422 -1.296; C -0.349 -1.180 -2.727; H 0.366 -3.438 -1.443; H -0.248 -2.948 0.159; H -1.391 -3.205 -1.194; H -0.178 -0.118 -2.951; H 0.408 -1.772 -3.274; H -1.347 -1.463 -3.109", "notes_on_the_results": {"doubts": ["In the reference determinant of B2GP-PLYP-D3(BJ), WO2(NMe2)2⁺ at the neutral's structure is a mixture of spins (⟨S²⟩ is 0.93, against 0.75 for a pure doublet), which makes B2GP-PLYP-D3(BJ) less sure."]}, "run_times": ["ωB97X-D3(BJ) relaxations of a neutral species, with its vibrations, and its single points in four functionals and with spin–orbit coupling, and its ions at that structure, its Hartree–Fock orbitals and its dipole in small fields, in PySCF (21 atoms): 959 s on 16 vCPUs (AMD EPYC).", "ωB97X-D3(BJ) single points of a neutral and its cation, with the neutral's Hartree–Fock orbitals and G0W0 levels, in PySCF (21 atoms): 195 s on 16 vCPUs (AMD EPYC)."]}